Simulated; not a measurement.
{"formula": "Pt5ZnAs", "space_group": "P4/mmm", "property": "orbital make-up of the electronic states", "method": {"name": "r²SCAN, with Löwdin's projections of the states", "program": "our DFT code", "known_error": "In our tests on 61 crystals, our DFT code and VASP agreed within 0.05 eV on a centre and 1 point on a share nine times in ten, but another choice of orbitals often changes a share by 10 to 60% of itself, and typically moves a centre by 0.1 eV, or by 0.3 for an early metal's d and 0.7 for a metal's p."}, "notes": ["Our DFT code projects the states on free atoms' orbitals, made orthogonal by Löwdin's method, and our own script averages over energy, so counts and shares are approximate.", "A shell's centre is the mean energy of the middle 80% of its filled states, over all its element's atoms, and its marks are the means around their 10% and 90% points. Its count includes its share of the bonds, so a formally empty shell has one too.", "In our tests against measurement (in arXiv:1505.05245 and arXiv:2007.11150), r²SCAN put the d states of Zn and Cd 1.6 to 3.2 eV too high.", "Energies are from the Fermi level, and states are counted down to −12 eV, or −17 for Zn 3d, As 4s and As 4p. A shell may have gaps between its marks, so its centre is a mean and needn't be a level. Weight in a distant band can pull a mark far out, and the centre too.", "Densities of states are of both spins, and are converged to about 5%, except beside narrow peaks and in dips. Those at the Fermi level are averaged over about 0.1 eV, so beside a steep edge they take in its tail.", "The rest of the states lies in shells that aren't named, such as most elements' outer s, or in no orbital, as between the atoms. Most metals' empty p shells aren't projected on, so their neighbours' counts and shares take in part of that weight.", "These states are calculated without spin–orbit coupling, which would split Pt 5d."], "values": {"filled_shells": {"Pt 5d": {"electrons_per_atom": 9.0, "centre_eV": -3.19, "lower_mark_eV": -5.9, "upper_mark_eV": -1.0}, "Zn 3d": {"electrons_per_atom": 10.0, "centre_eV": -6.95, "lower_mark_eV": -7.2, "upper_mark_eV": -5.8}, "As 4s": {"electrons_per_atom": 1.6, "centre_eV": -12.58, "lower_mark_eV": -13.6, "upper_mark_eV": -4.5}, "As 4p": {"electrons_per_atom": 3.5, "centre_eV": -5.43, "lower_mark_eV": -7.8, "upper_mark_eV": -1.1}}, "states_at_the_fermi_level_per_eV_per_atom": 0.46, "mean_states_per_eV_per_atom_in_ranges_from_the_fermi_level": {"−1.5 to 0 eV": 0.94, "−0.3 to 0 eV": 0.56, "0 to 0.3 eV": 0.3, "0 to 1.5 eV": 0.27}, "shares_at_the_fermi_level_percent": {"Pt 5d": 78, "As 4p": 7, "As 4s": 1, "the rest": 14}, "states_at_the_fermi_level_per_eV_per_atom_of_its_element": {"Pt 5d": 0.5, "Zn 3d": 0.009, "As 4s": 0.018, "As 4p": 0.22}}, "structure": {"cell": {"a": 3.924, "c": 7.121}, "sites": [["Pt", "1a", 0, 0, 0], ["Pt", "4i", 0, 0.5, 0.2762], ["Zn", "1c", 0.5, 0.5, 0], ["As", "1b", 0, 0, 0.5]], "relaxed_in": "r²SCAN", "starting_structure": "a calculated one from the Materials Project"}, "ground_state": {"method": "r²SCAN", "program": "our DFT code", "energy_above_hull_meV_per_atom": 0, "magnetic_order": "none"}, "notes_on_the_results": {"notes": ["Within 1.5 eV of the Fermi level the density of states, per eV and atom and averaged over about 0.1 eV, is highest (1.74) at the lower end of that range. Within 1.5 eV of the Fermi level it is lowest (0.11) at +0.75 eV."]}, "run_times": {"this_property": ["Our DFT code, r²SCAN single point with density of states (7 atoms, 405 k-points, 2,601-point k-mesh for the density of states): 17 s on 4 vCPUs (AMD EPYC)."]}}